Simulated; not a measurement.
{"formula": "Tl2S", "space_group": "P-3m1", "property": "relaxed structure and ground state", "method": {"name": "B3LYP", "program": "dft", "in_general": "The crystal is relaxed with density functional theory in a plane-wave PAW code, using B3LYP, a hybrid functional that was fitted to molecules, with a fifth of exact exchange, with spin. DFT starts from a learned potential's guess (PET-MAD or PET-OMat) where that lies near the starting structure, and from the starting structure too where the guess goes far. A few collinear magnetic orders are tried wherever a moment survives, and the relaxation keeps the starting symmetry unless such an order lowers it. All this is at 0 K, for perfectly ordered crystals, without zero-point energy, spin–orbit coupling, a Hubbard U or long-range dispersion forces. Here r²SCAN relaxes each crystal first and searches its magnetic orders. B3LYP then relaxes it again on a coarser k-mesh, and its energy is corrected to the usual mesh by the change that r²SCAN shows between the two. In HSE06, where we tested it, that leaves an error of about 2 meV per atom in an insulator, and up to 20 in a metal. Where both functionals give a crystal no moments and a gap of over 0.15 eV, and r²SCAN shows that the coarser mesh displaces its structure, that is corrected in the same way.", "caveats": ["Spin–orbit coupling, which is left out, may narrow this gap. In our tests on 202 insulators with thallium, pooled over methods from PBE and r²SCAN to hybrids and G₀W₀, it took 0.15 eV off the gap in the median, and up to 1.0."]}, "caution": "Some of these results are doubtful; see the notes after them.", "values": {"volume_Å3_per_atom": 40.4, "density_g_per_cm3": 6.04, "formation_energy_eV_per_atom": -0.496, "band_gap_eV": 1.72, "least_direct_gap_eV": 1.72, "magnetic_order": "none"}, "structure": {"cell": {"a": 4.313, "c": 7.521}, "sites": [["Tl", "2d", "1/3", "2/3", 0.2227], ["S", "1a", 0, 0, 0]], "relaxed_in": "B3LYP", "starting_structure": "a measured one from the Crystallography Open Database", "before_relaxation": {"space_group": "R3", "cell": {"a": 12.15, "c": 18.19}, "sites": [["Tl", "9b", 0.0773, 0.8743, 0], ["Tl", "9b", 0.0935, 0.562, 0.9812], ["Tl", "9b", 0.0948, 0.5679, 0.3122], ["Tl", "9b", 0.1986, 0.426, 0.8494], ["Tl", "9b", 0.2045, 0.0791, 0.8298], ["Tl", "9b", 0.2066, 0.0821, 0.496], ["S", "3a", 0, 0, 0.1146], ["S", "3a", 0, 0, 0.3859], ["S", "3a", 0, 0, 0.7187], ["S", "9b", 0.0025, 0.663, 0.105], ["S", "9b", 0.0099, 0.3425, 0.7248]]}}, "measured": ["The calculation began from the structure of COD 9012277 (Giester et al., Journal of Solid State Chemistry, 2002, doi:10.1006/jssc.2002.9711)."], "notes_on_the_results": {"notes": ["Relaxed Tl₂S: space group P-3m1, 3 atoms in the primitive cell, 40.40 Å³ per atom, 6.04 g/cm³", "The crystal began in space group R3 with 27 atoms in the primitive cell, and ended within 0.03 Å of this higher symmetry.", "Neighbours: Tl has 3 S at 3.00 Å [TlS₃ trigonal pyramid]. S has 6 Tl at 3.00 Å [STl₆ octahedron].", "The strongest bonds, judged by their lengths, form layers, and the shortest contact between those is Tl–Tl at 4.86 Å.", "DFT ends in this structure both from the starting structure and from a learned potential's guess. Those two relaxations were in r²SCAN, from whose result B3LYP went on.", "Formation energy: −0.496 eV per atom, from hcp Tl (space group P6_3/mmc) and orthorhombic S₈ (space group Fddd).", "Magnetism: no moments.", "r²SCAN had relaxed the crystal to 30.59 Å³ per atom.", "Band gap (B3LYP): 1.72 eV, direct, at Γ. Spin–orbit coupling, which is left out, may narrow this gap. In our tests on 202 insulators with thallium, pooled over methods from PBE and r²SCAN to hybrids and G₀W₀, it took 0.15 eV off the gap in the median, and up to 1.0. On this structure r²SCAN's gap is 1.06 eV, and direct."], "on_the_method": {"caveats": ["Its layers, chains or molecules are all but unbound in this functional, so its volume probably depends on where the relaxation stopped."]}}, "run_times": {"this_calculation": ["The learned potential PET-MAD, first guess at the structure, which DFT may not use (27 atoms): 13 s on 4 vCPUs (AMD EPYC).", "r²SCAN single point, 3 runs (27 atoms): from 12 s (3×3×3 k-mesh, spin-polarised) to 21 s (4×4×4 k-mesh) on 16 vCPUs, summing to 46 s.", "r²SCAN single point, 2 runs: 4 s (3 atoms, 375 k-points) and 22 s (27 atoms, 9 k-points) on 4 vCPUs (AMD EPYC).", "r²SCAN relaxation, 5 runs (27 atoms): from 8 s (2×2×2 k-mesh, 6 steps) to 27 s (50 k-points, 6 steps) on 16 vCPUs (AMD EPYC), summing to 89 s.", "B3LYP relaxation (27 atoms, 9 k-points, 14 steps): 3.6 min on 16 vCPUs (AMD EPYC).", "B3LYP relaxation (27 atoms, 9 k-points, 2 steps): 54 s on 32 vCPUs (AMD EPYC).", "r²SCAN single point with band energies, 2 runs (3 atoms, 81 k-points): 4 s (bands at 37 k-points) and 5 s (bands at 68 k-points) on 4 vCPUs (AMD EPYC).", "B3LYP single point with band energies (3 atoms, 196 k-points, bands at 4 k-points): 10 s on 16 vCPUs (AMD EPYC).", "Together these used 2.2 vCPU-hours."]}}